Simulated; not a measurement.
{"formula": "LaAl3", "space_group": "P6_3/mmc", "property": "relaxed structure and formation energy", "method": {"name": "r²SCAN", "program": "dft", "known_error": "On alloys and other crystals with few anions or none in our tests, it missed measured formation enthalpies by 0.05 eV per atom and volumes by 1.5% on average."}, "notes": ["A learned potential took the relaxation's first steps, and DFT finished it. No distortion of lower symmetry was looked for, except any that an order of spins or orbitals brings, so the crystal may be unstable against one.", "The hull is built from a list of measured and predicted phases of these elements, in the same method. Most of those were relaxed by a learned potential and then loosely by DFT, which in a few left the potential's cell as it was.", "The states at the Fermi level are averaged over about 0.1 eV.", "The formation energy is relative to double hcp La and fcc Al.", "The relaxed crystal is itself among the listed phases, one from the Materials Project."], "caution": "Some of these results are doubtful; see the notes after them.", "values": {"formation_energy_eV_per_atom": -0.481, "energy_above_hull_meV_per_atom": 0, "cohesive_energy_eV_per_atom": 4.16, "band_gap_eV": 0.0, "states_at_fermi_level_per_eV_per_atom": 0.34, "unenhanced_sommerfeld_coefficient_mJ_per_K2_per_mol_of_atoms": 0.8, "density_g_per_cm3": 4.07, "volume_Å3_per_atom": 22.41, "magnetic_order": "none", "dimensions_of_bonding": 3, "is_polar": false, "nearest_neighbours_Å": {"Al–Al": 2.75, "La–Al": 3.24}, "neighbours": {"La": "12 Al (6 at 3.24 and 6 at 3.38 Å) [distorted anticuboctahedron]", "Al": "6 Al (2 at 2.75 and 4 at 2.78 Å) and 4 La (2 at 3.24 and 2 at 3.38 Å)"}, "lowest_mixture_of_other_formulas": [{"formula": "La3Al11", "space_group": "Immm", "share_of_atoms": 0.7, "formation_energy_eV_per_atom": -0.414, "structure_is_from": "the Materials Project"}, {"formula": "LaAl2", "space_group": "Fd-3m", "share_of_atoms": 0.3, "formation_energy_eV_per_atom": -0.541, "structure_is_from": "the Materials Project"}], "energy_above_that_mixture_meV_per_atom": -29}, "measured": ["The measured enthalpy of formation is −0.456 ± 0.021 eV per atom, by direct calorimetry, taken here to be of the form with space group P6_3/mmc (Borzone et al., Journal of Alloys and Compounds, 1997).", "A measured enthalpy of formation is usually for about 298 K, and from the elements in their standard states. It includes zero-point motion and the heat that the compound and its elements take up from 0 K, which a calculated formation energy leaves out.", "Measured: density 4.12 g/cm³ (X-ray density).", "Measured: formation enthalpy -176 kJ/mol (powder, direct calorimetry).", "Measured: formation enthalpy -176 kJ/mol, or -0.456 eV/atom (powder, direct calorimetry)."], "structure": {"cell": {"a": 6.73, "c": 4.57}, "sites": [["La", "2c", "1/3", "2/3", 0.25], ["Al", "6h", 0.8638, 0.7276, 0.25]], "relaxed_in": "r²SCAN", "before_relaxation": {"source": "a calculated one from the Materials Project", "space_group": "P6_3/mmc", "cell": {"a": 6.695, "c": 4.622}, "sites": [["La", "2c", "1/3", "2/3", 0.25], ["Al", "6h", 0.8645, 0.729, 0.25]]}}, "notes_on_the_results": {"notes": ["Learned potentials relaxed some other structures of this formula and put them higher, and DFT didn't calculate them, so one may still be lower. Of those with another symmetry than this one, the nearest is in space group R-3m, and is estimated to lie about 55 meV per atom higher.", "No moments survive from a start with parallel spins."]}, "run_times": {"relaxation_and_ground_state": ["r²SCAN single point, 4 runs (8 atoms): from 4 s (216 k-points, light settings) to 11 s (216 k-points, spin-polarised, light settings) on 4 vCPUs (Intel Xeon), summing to 34 s.", "r²SCAN relaxation (8 atoms, 288 k-points, 4 steps): 23 s on 4 vCPUs (Intel Xeon).", "r²SCAN relaxation (8 atoms, 704 k-points, 4 steps): 12 s on 16 vCPUs (AMD EPYC).", "r²SCAN single point with band energies (8 atoms, 324 k-points, bands at 130 k-points): 12 s on 4 vCPUs (Intel Xeon).", "Together these used 7.8 vCPU-minutes."]}}